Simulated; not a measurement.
{"formula": "Ru3GaGe2", "space_group": "P4/mmm", "property": "relaxed structure and formation energy", "method": {"name": "r²SCAN", "program": "dft", "known_error": "On alloys and other crystals with few anions or none in our tests, it missed measured formation enthalpies by 0.05 eV per atom and volumes by 1.5% on average. Its competing phases and elements may have used one too. Put on one zero, their energies agreed within 0.13 meV per atom in nine of ten, but about one magnetic run in fifty ended in another state."}, "notes": ["A learned potential took the relaxation's first steps, and DFT finished it. No distortion of lower symmetry was looked for, except any that an order of spins or orbitals brings, so the crystal may be unstable against one.", "The hull is built from a list of measured and predicted phases of these elements, in the same method. Most of those were relaxed by a learned potential and then loosely by DFT, which in a few left the potential's cell as it was.", "In our tests the cohesive energies of 22 transition metals missed by 0.4 eV per atom on average, and a compound carries its elements' errors in proportion.", "The states at the Fermi level are averaged over about 0.1 eV.", "A label such as Ru1 counts that element's sites, in the structure's order.", "The formation energy is relative to hcp Ru, α-Ga and diamond Ge.", "Our list of phases has no other structure of this formula, so none was compared."], "structure": {"cell": {"a": 3.003, "c": 9.012}, "sites": [["Ru", "1a", 0, 0, 0], ["Ru", "2g", 0, 0, 0.3287], ["Ga", "1d", 0.5, 0.5, 0.5], ["Ge", "2h", 0.5, 0.5, 0.1704]], "relaxed_in": "r²SCAN", "before_relaxation": {"source": "a calculated one from the Alexandria database", "space_group": "P4/mmm", "cell": {"a": 3.033, "c": 9.095}, "sites": [["Ru", "1a", 0, 0, 0], ["Ru", "2g", 0, 0, 0.3284], ["Ga", "1d", 0.5, 0.5, 0.5], ["Ge", "2h", 0.5, 0.5, 0.1701]]}}, "values": {"formation_energy_eV_per_atom": -0.285, "energy_above_hull_meV_per_atom": 8, "cohesive_energy_eV_per_atom": 5.2, "band_gap_eV": 0.0, "states_at_fermi_level_per_eV_per_atom": 0.26, "unenhanced_sommerfeld_coefficient_mJ_per_K2_per_mol_of_atoms": 0.61, "density_g_per_cm3": 10.59, "volume_Å3_per_atom": 13.54, "magnetic_order": "none", "dimensions_of_bonding": 3, "is_polar": false, "nearest_neighbours_Å": {"Ru–Ge": 2.56, "Ru–Ga": 2.63}, "neighbours": {"Ru1": "8 Ge at 2.62 Å and 6 Ru (2 at 2.96 and 4 at 3.00 Å)", "Ru2": "4 Ge at 2.56 Å, 4 Ga at 2.63 Å and 6 Ru (1 at 2.96, 4 at 3.00 and 1 at 3.09 Å)", "Ga": "8 Ru at 2.63 Å, 2 Ge at 2.97 Å and 4 Ga at 3.00 Å", "Ge": "8 Ru (4 at 2.56 and 4 at 2.62 Å), 1 Ga at 2.97 Å and 5 Ge (4 at 3.00 and 1 at 3.07 Å)"}, "lowest_mixture_of_other_formulas": [{"formula": "Ru3Ga2Ge", "space_group": "Cmmm", "share_of_atoms": 0.5, "formation_energy_eV_per_atom": -0.314, "structure_is_by_analogy": true}, {"formula": "Ru2Ge3", "space_group": "Pbcn", "share_of_atoms": 0.417, "formation_energy_eV_per_atom": -0.326, "structure_is_from": "the Materials Project"}, {"formula": "Ru", "share_of_atoms": 0.083}], "energy_above_that_mixture_meV_per_atom": 8}, "notes_on_the_results": {"notes": ["The relaxed crystal is itself among the listed phases, one from Alexandria.", "No lower state came from starting with parallel spins."]}, "run_times": {"relaxation_and_ground_state": ["The learned potential PET-MAD, first guess at the structure, which DFT may not use (6 atoms): 9 s on 4 vCPUs (Intel Xeon).", "r²SCAN single point, 5 runs (6 atoms): from 6 s (392 k-points, light settings) to 11 s (1,024 k-points) on 4 vCPUs (AMD EPYC), summing to 44 s.", "r²SCAN relaxation (6 atoms, 432 k-points, 5 steps): 12 s on 4 vCPUs (AMD EPYC).", "r²SCAN relaxation (6 atoms, 1,024 k-points, 4 steps): 8 s on 16 vCPUs (AMD EPYC).", "r²SCAN single point with band energies (6 atoms, 486 k-points, bands at 247 k-points): 17 s on 4 vCPUs (AMD EPYC).", "Together these used 7.6 vCPU-minutes."]}}